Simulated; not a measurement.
{"formula": "Ca3SnSi2O9", "space_group": "P2_1/c", "property": "electric field gradients and quadrupole couplings", "method": {"name": "r²SCAN", "program": "dft", "known_error": "In our tests on 74 crystals, 83 quadrupole couplings of various elements lay typically 10% from the measured ones, and within 25% four times in five, though small ones can be far off."}, "notes": ["The gradients are for atoms at rest. Vzz is the tensor's principal value of largest size. A coupling is the size of eQVzz/h, for the isotope's tabulated quadrupole moment Q (Stone, IAEA, INDC(NDS)-0833, 2021). A site's number counts its element's sites in the structure's order.", "Spin–orbit coupling is left out, which can move the gradients at and beside Sn. In our tests it moved some heavy elements' by next to nothing, and Bi's in Bi₂Se₃ by over half.", "The remaining notes are on the crystal's structure and ground state.", "The gap in r²SCAN is typically 20 to 30% too narrow, by our tests."], "caution": "Some of these results are doubtful; see the notes after them.", "structure": {"cell": {"a": 7.339, "b": 10.062, "c": 10.42, "beta": 91.22}, "sites": [["Ca", "4e", 0.1187, 0.1645, 0.0831], ["Ca", "4e", 0.3636, 0.08, 0.3899], ["Ca", "4e", 0.3722, 0.6944, 0.4035], ["Sn", "4e", 0.1193, 0.5591, 0.1174], ["Si", "4e", 0.1678, 0.6247, 0.685], ["Si", "4e", 0.4004, 0.137, 0.8043], ["O", "4e", 0.0846, 0.0025, 0.2596], ["O", "4e", 0.0899, 0.1168, 0.5093], ["O", "4e", 0.103, 0.7312, 0.2379], ["O", "4e", 0.1458, 0.6058, 0.5333], ["O", "4e", 0.3025, 0.5006, 0.2618], ["O", "4e", 0.3393, 0.6097, 0.0173], ["O", "4e", 0.3539, 0.2322, 0.2199], ["O", "4e", 0.3803, 0.169, 0.9542], ["O", "4e", 0.3836, 0.6078, 0.7316]], "relaxed_in": "r²SCAN", "starting_structure": "a calculated one from the Materials Project"}, "values": {"sites": {"Ca1": {"Vzz_1e21_V_per_m2": 2.78, "asymmetry": 0.96, "isotope": "43Ca", "quadrupole_coupling_size_MHz": 2.74, "highest_NQR_line_MHz": 0.53}, "Ca2": {"Vzz_1e21_V_per_m2": 3.28, "asymmetry": 0.9, "isotope": "43Ca", "quadrupole_coupling_size_MHz": 3.24, "highest_NQR_line_MHz": 0.634}, "Ca3": {"Vzz_1e21_V_per_m2": 2.9, "asymmetry": 0.14, "isotope": "43Ca", "quadrupole_coupling_size_MHz": 2.86, "highest_NQR_line_MHz": 0.611}, "Sn": {"Vzz_1e21_V_per_m2": 9.22, "asymmetry": 0.88}, "Si1": {"Vzz_1e21_V_per_m2": 3.3, "asymmetry": 0.47}, "Si2": {"Vzz_1e21_V_per_m2": 3.76, "asymmetry": 0.09}, "O1": {"Vzz_1e21_V_per_m2": 6.89, "asymmetry": 0.52, "Vzz_axis": "at 18° to its shortest bond (to Si)", "isotope": "17O", "quadrupole_coupling_size_MHz": 4.26, "highest_NQR_line_MHz": 1.22}, "O2": {"Vzz_1e21_V_per_m2": 6.82, "asymmetry": 0.83, "Vzz_axis": "at 37° to its shortest bond (to Sn)", "isotope": "17O", "quadrupole_coupling_size_MHz": 4.22, "highest_NQR_line_MHz": 1.15}, "O3": {"Vzz_1e21_V_per_m2": 5.06, "asymmetry": 0.95, "Vzz_axis": "at 37° to its shortest bond (to Si)", "isotope": "17O", "quadrupole_coupling_size_MHz": 3.13, "highest_NQR_line_MHz": 0.834}, "O4": {"Vzz_1e21_V_per_m2": 3.78, "asymmetry": 0.13, "Vzz_axis": "towards a neighbouring Si", "isotope": "17O", "quadrupole_coupling_size_MHz": 2.34, "highest_NQR_line_MHz": 0.7}, "O5": {"Vzz_1e21_V_per_m2": 6.32, "asymmetry": 0.89, "Vzz_axis": "at 25° to its shortest bond (to Si)", "isotope": "17O", "quadrupole_coupling_size_MHz": 3.91, "highest_NQR_line_MHz": 1.05}, "O6": {"Vzz_1e21_V_per_m2": 7.83, "asymmetry": 0.15, "Vzz_axis": "towards a neighbouring Sn", "isotope": "17O", "quadrupole_coupling_size_MHz": 4.85, "highest_NQR_line_MHz": 1.45}, "O7": {"Vzz_1e21_V_per_m2": 4.17, "asymmetry": 0.25, "Vzz_axis": "at 12° to its shortest bond (to Si)", "isotope": "17O", "quadrupole_coupling_size_MHz": 2.58, "highest_NQR_line_MHz": 0.764}, "O8": {"Vzz_1e21_V_per_m2": 3.45, "asymmetry": 0.28, "Vzz_axis": "towards a neighbouring Si", "isotope": "17O", "quadrupole_coupling_size_MHz": 2.14, "highest_NQR_line_MHz": 0.632}, "O9": {"Vzz_1e21_V_per_m2": 7.14, "asymmetry": 0.23, "Vzz_axis": "along a", "isotope": "17O", "quadrupole_coupling_size_MHz": 4.42, "highest_NQR_line_MHz": 1.31}}}, "ground_state": {"method": "r²SCAN", "program": "dft", "energy_above_hull_meV_per_atom": 0, "magnetic_order": "none"}, "notes_on_the_results": {"notes": ["By Löwdin's projections, O1's p orbital along the axis of Vzz holds 1.60 electrons, and the two across it 1.78 each on average; O6's p orbital along the axis of Vzz holds 1.57 electrons, and the two across it 1.76 each on average; O9's p orbital along the axis of Vzz holds 1.61 electrons, and the two across it 1.79 each on average. These counts move charge from anions to cations, so they compare only between sites with like neighbours, and to about 0.03 electron. In our tests an imbalance of under 0.2 electron followed the gradient poorly.", "Where the asymmetry is near 1, Vzz's sign and axis say little."]}, "run_times": {"this_property": ["r²SCAN single point with electric field gradients (60 atoms, 54 k-points): 25 s on 16 vCPUs (AMD EPYC).", "r²SCAN single point (60 atoms, 54 k-points): 36 s on 16 vCPUs (AMD EPYC).", "Together these used 16 vCPU-minutes."]}}